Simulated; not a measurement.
{"formula": "ZnBeSe2", "space_group": "P-4m2", "property": "piezoelectric response", "method": {"name": "r²SCAN, from the Berry phases and stresses of strained cells, the Born charges and the vibrations at Γ, at 0 K", "program": "dft", "known_error": "In our tests of r²SCAN on three crystals like wurtzite, d₃₃ was 2 to 20% from the measured one, and a soft crystal's coefficients, or those whose electrons' and atoms' parts largely cancel, can be much further off."}, "notes": ["The coefficients are the independent ones of one domain, in Voigt's notation, with x along a and y in the plane of a and b. e is for a held strain, and d for a free crystal. Both change sign in the inverted crystal.", "The remaining notes are on the crystal's structure and ground state.", "The gap in r²SCAN is typically 20 to 30% too narrow, by our tests."], "caution": "Some of these results are doubtful; see the notes after them.", "structure": {"cell": {"a": 3.812, "c": 5.469}, "sites": [["Zn", "1a", 0, 0, 0], ["Be", "1c", 0.5, 0.5, 0.5], ["Se", "2g", 0, 0.5, 0.275]], "relaxed_in": "r²SCAN", "starting_structure": "a calculated one from the Open Quantum Materials Database"}, "values": {"largest_longitudinal_e_C_per_m2": 0.12, "largest_longitudinal_d_pC_per_N": 1.1, "largest_shear_d_pC_per_N": 2.2, "size_of_hydrostatic_d_pC_per_N": 0.0, "largest_longitudinal_g_mV_m_per_N": 15.0, "largest_thickness_coupling_k2_percent": 0.1, "largest_shear_thickness_coupling_k2_percent": 0.3, "largest_clamped_film_e31f_C_per_m2": 0.11, "largest_harvesting_figure_GPa": 0.16, "e_C_per_m2": {"e15": 0.11, "e31": 0.09}, "d_pC_per_N": {"d15": 2.2, "d31": 0.8}, "elastic_constants_GPa": {"C11": 133, "C12": 27.8, "C13": 54.2, "C33": 112, "C44": 51.8, "C66": 27.3}}, "ground_state": {"method": "r²SCAN", "program": "dft", "energy_above_hull_meV_per_atom": 27, "magnetic_order": "none"}, "notes_on_the_results": {"notes": ["The longitudinal e is largest in size along (x, y, z) = (0.82, 0.00, 0.58), at +0.12 C/m². Of that, +0.78 comes from the electrons with the atoms held, and −0.66 from the atoms' shifts.", "A plate's most nearly longitudinal thickness vibration has a coupling k² of up to 0.1%, with the plate's normal along (x, y, z) = (0.82, 0.00, 0.57). Along it, the static permittivity with the cell held is 8.6, and the stiffness against stretching is 141 GPa. A shear thickness vibration's k² is up to 0.3%, with the normal along a. Its motion is along (x, y, z) = (0.00, 0.00, 1.00), with an e of 0.11 C/m² in size and a stiffness at zero field of 51.8 GPa. The static permittivity along that normal is 8.7.", "In a film that its substrate holds in the plane, the transverse coefficient e₃₁,f, which is the charge on its faces for a stretch in the plane, is up to 0.11 C/m² in size, with the film's normal along the lattice's [110]. With that normal, e₃₁,f is −0.11 C/m² for a stretch along (x, y, z) = (−0.50, 0.50, 0.71), against +0.11 for one across that. Of the −0.11, −0.69 comes from the electrons with the atoms held, and +0.58 from the atoms' shifts. The harvesting figure e₃₁,f²/ε is up to 0.16 GPa, with the normal along the lattice's [110], where the film's relative permittivity is 8.7.", "In size, the largest longitudinal d is 1.1 pC/N, along (x, y, z) = (0.82, 0.00, 0.58). The largest voltage coefficient g of a plate with electrodes on its faces, which is d over the free crystal's permittivity, both along its normal, is 15.0 mV m/N, along (x, y, z) = (0.81, 0.00, 0.58). The largest shear coefficient of any cut is 2.2 pC/N in size, with the field along a, and the shear in a plane that contains the field. The crystal isn't polar, so an equal pressure on all sides gives no polarisation.", "The electrons' and the atoms' parts largely cancel, so e and the figures that follow from it are rough."]}, "run_times": {"this_property": ["r²SCAN DFPT Γ-point phonons, permittivity and Born charges with their ground state (4 atoms, 108 k-points, 256-point k-mesh for the density and further k-points of its own for the field's response): 32 s on 4 vCPUs (AMD EPYC).", "r²SCAN single point with Berry-phase polarisation, 5 runs (4 atoms, 245 k-points): 6 to 9 s each on 4 vCPUs (AMD EPYC), summing to 38 s.", "Together these used 4.7 vCPU-minutes."]}}